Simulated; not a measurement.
{"formula": "CaYAl3O7", "space_group": "Cmm2", "property": "relaxed structure and formation energy", "method": {"name": "r²SCAN", "program": "dft", "known_error": "On oxides and halides in our tests, it missed measured formation enthalpies by 0.07 eV per atom and volumes by 1% on average. Its competing phases and elements may have used any of our builds. Put on one zero, their energies agreed within 0.13 meV per atom in nine of ten, but about one magnetic run in fifty ended in another state."}, "notes": ["A learned potential took the relaxation's first steps, and DFT finished it. No distortion of lower symmetry was looked for, except any that an order of spins or orbitals brings, so the crystal may be unstable against one.", "The hull is built from a list of measured and predicted phases of these elements, in the same method. Most of those were relaxed by a learned potential and then loosely by DFT, which in a few left the potential's cell as it was.", "In our tests the cohesive energies of 22 transition metals missed by 0.4 eV per atom on average, and a compound carries its elements' errors in proportion.", "A label such as Al1 counts that element's sites, in the structure's order.", "The formation energy is relative to fcc Ca, hcp Y (ferromagnetic in r²SCAN, unlike the real metal; the moments lower that metal by about 40 meV per Y atom), fcc Al and O₂ molecules.", "The relaxed crystal is itself among the listed phases, one from the Materials Project.", "The gap in r²SCAN is typically 20 to 30% too narrow, by our tests."], "values": {"formation_energy_eV_per_atom": -3.428, "energy_above_hull_meV_per_atom": 34, "cohesive_energy_eV_per_atom": 6.5, "band_gap_eV": 4.94, "gap_is_direct": false, "least_direct_gap_eV": 5.12, "density_g_per_cm3": 3.59, "volume_Å3_per_atom": 12.42, "magnetic_order": "none", "dimensions_of_bonding": 3, "is_polar": true, "nearest_neighbours_Å": {"Al–O": 1.72, "Y–O": 2.3, "Ca–O": 2.4}, "neighbours": {"Ca": "8 O (6 at 2.40 to 2.58 and 2 at 2.90 Å)", "Y": "8 O (6 at 2.30 to 2.44 and 2 at 2.84 Å)", "Al1, Al2 and Al3": "4 O at 1.72 to 1.76 Å [AlO₄ tetrahedron, angles 98 to 119°]", "O1": "2 Al at 1.73 Å (133° apart) and 2 Ca at 2.42 Å", "O2": "2 Al at 1.76 Å (126° apart) and 2 Y at 2.36 Å", "O3": "1 Al at 1.72 Å, 1 Y at 2.30 Å and 2 Ca at 2.58 Å", "O4": "1 Al at 1.74 Å, 2 Y at 2.44 Å and 1 Ca at 2.52 Å", "O5": "2 Al at 1.74 and 1.75 Å (116° apart), 1 Ca at 2.40 Å and 1 Y at 2.84 Å", "O6": "2 Al at 1.75 and 1.76 Å (114° apart), 1 Y at 2.33 Å and 1 Ca at 2.90 Å"}, "shortest_distances_of_other_pairs_Å": {"Al–Al": 2.95, "Y–Al": 3.06, "Ca–Al": 3.08, "Ca–Ca": 3.48, "Y–Y": 3.5}, "lowest_mixture_of_other_formulas": [{"formula": "Y3Al5O12", "space_group": "Ia-3d", "share_of_atoms": 0.556, "formation_energy_eV_per_atom": -3.578, "structure_is_from": "the Materials Project"}, {"formula": "Ca5Al6O14", "space_group": "Cmc2_1", "share_of_atoms": 0.347, "formation_energy_eV_per_atom": -3.314, "structure_is_from": "the Materials Project"}, {"formula": "CaAl2O4", "space_group": "P2_1/m", "share_of_atoms": 0.097, "formation_energy_eV_per_atom": -3.327, "structure_is_from": "the Materials Project"}], "energy_above_that_mixture_meV_per_atom": 34}, "structure": {"cell": {"a": 10.866, "b": 10.878, "c": 5.042}, "sites": [["Ca", "4e", 0, 0.1599, 0], ["Y", "4d", 0.3391, 0, 0.0316], ["Al", "4c", 0.25, 0.25, 0.516], ["Al", "4d", 0.146, 0, 0.4729], ["Al", "4e", 0, 0.3562, 0.5596], ["O", "2a", 0, 0, 0.3347], ["O", "2b", 0, 0.5, 0.7177], ["O", "4d", 0.1529, 0, 0.8146], ["O", "4e", 0, 0.3688, 0.2163], ["O", "8f", 0.1248, 0.2863, 0.7169], ["O", "8f", 0.2214, 0.1225, 0.3118]], "relaxed_in": "r²SCAN", "before_relaxation": {"source": "a calculated one from the Alexandria database", "space_group": "Cmm2", "cell": {"a": 10.97, "b": 10.992, "c": 5.099}, "sites": [["Ca", "4e", 0, 0.1604, 0], ["Y", "4d", 0.3398, 0, 0.036], ["Al", "4c", 0.25, 0.25, 0.5173], ["Al", "4d", 0.1461, 0, 0.4751], ["Al", "4e", 0, 0.3564, 0.56], ["O", "2a", 0, 0, 0.3367], ["O", "2b", 0, 0.5, 0.7195], ["O", "4d", 0.1537, 0, 0.8164], ["O", "4e", 0, 0.3689, 0.2172], ["O", "8f", 0.1243, 0.2851, 0.7166], ["O", "8f", 0.2222, 0.1221, 0.3141]]}}, "notes_on_the_results": {"notes": ["Through its 8 O, Ca shares a face with 1 Ca, edges with 4 Y and 3 Al, and corners with 7 Al. Through its 8 O, Y shares a face with 1 Y, edges with 4 Ca and 3 Al, and corners with 7 Al. Through its 4 O, Al1 shares corners with 4 Ca, 4 Y and 4 Al (Al–O–Al 114 to 116°). Through its 4 O, Al2 shares edges with 2 Ca and 1 Y, and corners with 2 Ca, 1 Y and 3 Al (Al–O–Al 114 to 133°). Through its 4 O, Al3 shares edges with 1 Ca and 2 Y, and corners with 1 Ca, 2 Y and 3 Al (Al–O–Al 116 to 126°).", "Another structure of this formula, one from the Materials Project in space group P2_1, lies 4 meV per atom below the crystal, which counts as a tie, and has nearly the same volume.", "No moments survive from a start with parallel spins.", "The band gap is indirect, from the zone-boundary point k = (0, 1, 0.5) to Γ. The least direct gap lies at Γ. Here k is in the reciprocal axes of the conventional cell."]}, "run_times": {"relaxation_and_ground_state": ["The learned potential PET-MAD, first guess at the structure, which DFT may not use (24 atoms): 29 s on 4 vCPUs (AMD EPYC).", "r²SCAN single point, 2 runs (24 atoms): 25 s (45 k-points, spin-polarised) and 30 s (128 k-points) on 4 vCPUs (AMD EPYC).", "r²SCAN relaxation (24 atoms, 45 k-points, 4 steps): 9 s on 16 vCPUs (AMD EPYC).", "r²SCAN single point with band energies, 2 runs (24 atoms, 45 k-points): 14 s (bands at 55 k-points) and 17 s (bands at 22 k-points) on 16 vCPUs.", "Together these used 16 vCPU-minutes."]}}